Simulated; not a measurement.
{"formula": "Hg2TeS", "space_group": "I-42d", "property": "optical response and colour of a metal", "method": {"name": "r²SCAN+rVV10", "program": "dft", "known_error": "In our tests on 21 metals, its reflectance near 633 nm missed the measured one by 4 percentage points in the median, but by 19 to 28 in copper, TiN and AuAl₂, and in an earlier test by 38 in VN."}, "notes": ["The spectrum is that of independent particles, without local fields or spin–orbit coupling. The free electrons' damping isn't calculated, but taken as 0.1 eV. The transitions between bands are smeared by 0.1 eV, and their lifetimes, which would smooth peaks and dips, are left out.", "A reflectance is a flat surface's at normal incidence, and the colour is that of its mirror reflection in daylight. They and ε are means over polarisations. The film is free-standing and has that mean ε, and the sunlight is AM1.5G. The sphere is far smaller than the wavelength, and a value for a range is a mean over photon energy."], "caution": "Some of these results are doubtful; see the notes after them.", "structure": {"cell": {"a": 6.211, "c": 12.378}, "sites": [["Hg", "8d", 0.2844, 0.25, 0.125], ["Te", "4a", 0, 0, 0], ["S", "4b", 0, 0, 0.5]], "relaxed_in": "r²SCAN+rVV10", "starting_structure": "a calculated one from the Alexandria database"}, "values": {"unscreened_plasma_energy_of_free_electrons_eV": null, "polarisation_of_plasmon_and_onset": "none, as they are those of the mean ε", "lowest_plasmon_eV": null, "interband_onset_eV": null, "reflectance_percent": {"450 nm": 32, "550 nm": 36, "633 nm": 35, "650 nm": 35}, "permittivity_at_633_nm": {"ε1": 12, "ε2": 7.4}, "interband_ε2": {"0.5 eV": 4.1, "0.75 eV": 3.9, "1 eV": 3.8, "1.25 eV": 4.0, "1.5 eV": 4.4, "2 eV": 8.2, "3 eV": 7.1, "5 eV": 9.5}, "colour_CIELAB": {"L*": 66, "a*": -1, "b*": 5, "C*": 5}, "sunlight_absorbed_by_an_opaque_piece_percent": 68, "daylight_through_a_10_nm_film_percent": 40, "width_of_hyperbolic_range_eV": 0.0, "absorption_of_a_small_sphere_in_water_um2_per_um3": {"400 to 700 nm": 12, "700 to 1350 nm": 2.7}, "mean_interband_ε2_from_800_to_2500_nm": 4.0}, "ground_state": {"method": "r²SCAN+rVV10", "program": "dft", "energy_above_hull_meV_per_atom": 35, "magnetic_order": "none"}, "notes_on_the_results": {"notes": ["In this method it is a semimetal, whose few free carriers depend on how the Fermi level is smeared. Their plasma energy comes out about 0.2 eV, which is too rough to count as a value, and the plasmon gets none either.", "Up to 8 eV, the mean ε₂ of the transitions between bands has local peaks of 9.7 at 2.2 eV, 9.6 at 5.0 eV and 7.9 at 6.6 eV. It is already over 1 at 0.3 eV, the lowest energy that is looked at, so no onset is given.", "At 633 nm, depending on the polarisation, it reflects 34% across c and 38% along c, a contrast of 3 points by the unrounded values.", "The absorption of a small sphere of it in water has no strong, clear peak between 0.5 and 5 eV, but rises to 35 μm² per μm³ by 5 eV. The sphere's plasmon needs ε₁ near −3.5 and a small ε₂.", "From 5.20 eV to 5.38 eV, ε₁ is negative for one polarisation and positive for another, and that is the widest of several such stretches. But to count as hyperbolic it has to be larger in size than ε₂ in both, and no such range is 0.05 eV wide. Within that stretch it comes nearest at 5.28 eV, where ε is −0.30 + 7.8i across c and 3.2 + 7.5i along c.", "The remaining notes are on the crystal's structure and ground state.", "Learned potentials relaxed some other structures of this formula and put them higher, and DFT didn't calculate them, so one may still be lower.", "The ground state's bands, in r²SCAN+rVV10, touch or overlap only slightly, and that functional can close a real gap."]}, "run_times": {"this_property": ["r²SCAN+rVV10 single point with independent-particle optics (8 atoms, 245 k-points, 65 empty bands, k·p interpolation between the k-points): 41 min on 4 vCPUs (AMD EPYC)."]}}